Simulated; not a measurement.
{"formula": "Ba2ZnMoN4", "space_group": "Pmmn", "property": "electronic permittivity and Born charges", "method": {"name": "HSE06 perturbation theory, with the ions held, on the structure from r²SCAN", "program": "dft", "known_error": "In our tests of HSE06 on 19 crystals without moments, the electronic permittivity was typically 2% from the measured one, and at worst 35% too low."}, "notes": ["The indices and the reflectance, at normal incidence, hold well below the gap and above the vibrations, and the polarisability is by Clausius and Mossotti's relation. A single permittivity is a mean over directions, and the single index and the reflectance follow from the mean electronic permittivity. The principal indices are listed lowest first, and the birefringence is their spread.", "Tensors have x along a and y in the plane of a and b, and a Born tensor is that of the atom at its site's listed position, with a row for each direction of the field. An element's sites are numbered in the structure's order.", "The structure's stability wasn't tested in HSE06.", "The remaining notes are on the crystal's structure and ground state.", "The gap in r²SCAN is typically 20 to 30% too narrow, by our tests."], "caution": "Some of these results are doubtful; see the notes after them.", "values": {"electronic_permittivity": 5.56, "refractive_index": 2.36, "principal_refractive_indices": [2.251, 2.381, 2.441], "birefringence": 0.19, "reflectance_below_the_gap": 0.164, "electronic_polarisability_Å3_per_formula_unit": 20.0, "electronic_permittivity_tensor": [[5.67, 0, 0], [0, 5.96, 0], [0, 0, 5.07]], "born_charges_e": [{"site": "Ba", "mean": 2.64, "tensor": [[2.83, 0, 0], [0, 2.11, -0.19], [0, 0.21, 2.98]]}, {"site": "Zn", "mean": 2.44, "tensor": [[2.46, 0, 0], [0, 3.27, 0], [0, 0, 1.58]]}, {"site": "Mo", "mean": 3.41, "tensor": [[3.47, 0, 0], [0, 4.36, 0], [0, 0, 2.4]]}, {"site": "N1", "mean": -2.92, "tensor": [[-1.82, 0, 0], [0, -4.25, 1.59], [0, 0.79, -2.71]]}, {"site": "N2", "mean": -2.64, "tensor": [[-3.98, 0, 1.22], [0, -1.67, 0], [0.75, 0, -2.26]]}]}, "structure": {"origin_choice": 2, "cell": {"a": 6, "b": 7.089, "c": 6.535}, "sites": [["Ba", "4e", 0.25, 0.5018, 0.2431], ["Zn", "2a", 0.25, 0.25, 0.6925], ["Mo", "2b", 0.25, 0.75, 0.6832], ["N", "4e", 0.25, 0.5206, 0.8311], ["N", "4f", 0.5054, 0.25, 0.4866]], "relaxed_in": "r²SCAN", "starting_structure": "a calculated one from the Alexandria database"}, "ground_state": {"method": "r²SCAN", "program": "dft", "energy_above_hull_meV_per_atom": 23, "magnetic_order": "none"}, "notes_on_the_results": {"notes": ["Where the gap without exact exchange is narrow or closed, as it is here, HSE06's electronic permittivity can be far off."]}, "run_times": {"this_property": ["HSE06 single point (16 atoms, 36 k-points): 22 s on 16 vCPUs (Intel Xeon).", "HSE06 DFPT permittivity and Born charges with their ground state (16 atoms, 36 k-points, further k-points of its own for the field's response): 90 s on 32 vCPUs (Intel Xeon).", "Together these used 54 vCPU-minutes."]}}